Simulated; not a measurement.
{"formula": "SrMgSi", "space_group": "Pnma", "property": "point defect", "of": {"defect": "Si vacancy"}, "method": {"name": "HSE06 supercell at one k-point, with the atoms held where r²SCAN left them after a search in PBEsol, and corrected for its size", "program": "VASP 6.6.1, with our DFT code for the band gap and the permittivities, our DFT code for the step to the valence-band top, and pydefect 0.10.1 for the correction", "known_error": "Seven anion vacancies' levels were 0.5 eV from measured ones on average. Any check of this hybrid's levels against measurement, here or in the notes, used r²SCAN's step from the supercell's highest filled level to the valence-band top. None was repeated with the hybrid's own step, which is used here. That step is calculated in our DFT code, and is taken to be the same in VASP."}, "notes": ["Charges from +4 to −2 were calculated, in a supercell of 48 atoms whose images lie 11.5 Å apart. There, at one mean-value k-point, away from Γ, VASP relaxed 14 defect structures with PBEsol, and then, with r²SCAN, the best at each charge that the defect held. A relaxation stops, often at its first step in the second functional, once it is predicted to gain under 4 meV more in the first or 8 meV in the second, and that gain is counted. One that runs out of steps may have up to 50 meV left. The size correction (after Kumagai and Oba) uses a static permittivity of 24 to 30 by axis, from our DFT code's perturbation theory with r²SCAN. That functional gives this crystal a direct gap of only 0.27 eV, so the permittivity is a rough one, from a coarse k-mesh that avoids the points of high symmetry.", "The remaining notes are on the crystal's structure and ground state.", "A real form can lie above another if it is made at high pressure or temperature. DFT can also misrank two forms, as r²SCAN puts rutile above anatase, and hcp Co above bcc."], "caution": "Some of these results are doubtful; see the notes after them.", "structure": {"cell": {"a": 7.82, "b": 4.597, "c": 8.476}, "sites": [["Sr", "4c", 0.0139, 0.25, 0.1843], ["Mg", "4c", 0.1427, 0.25, 0.5646], ["Si", "4c", 0.2824, 0.25, 0.8923]], "relaxed_in": "r²SCAN", "starting_structure": "a calculated one from the Materials Project"}, "values": {"host_band_gap_eV": 0.35, "stable_charges": [2, 1, 0], "further_charges_may_be_stable": true, "transition_levels": [{"charges": "+2/+1", "above_valence_band_eV": 0.21, "below_conduction_band_eV": 0.15}, {"charges": "+1/0", "above_valence_band_eV": null, "below_conduction_band_eV": null}]}, "ground_state": {"method": "r²SCAN", "program": "our DFT code", "energy_above_hull_meV_per_atom": 12, "magnetic_order": "none"}, "notes_on_the_results": {"notes": ["VASP then ran HSE06 on five of the defect's structures and on the perfect cell, with the atoms held. Those are the states that were stable in r²SCAN or might become so, and the hybrid hasn't tested any other charge. The valence-band top is the perfect cell's highest level, moved by HSE06's own step from its k-point to the true top, and the gap of 0.4 eV is HSE06's by our DFT code. The step from the perfect cell's highest filled level to the valence-band top is 0.34 eV, by two HSE06 runs in our DFT code on r²SCAN's structures: the perfect supercell at its one k-point, and the crystal's own cell on a k-mesh. Having only one k-point shifts that level, usually downwards through the exact exchange, and counting the step from it cancels that error.", "As the Fermi level rises through the gap, the defect's charge goes from +2 to +1, then 0. (+2/+1) lies 0.21 eV above the valence-band top and 0.15 eV below the conduction-band bottom. (+1/0) isn't settled: at a charge of 0, a further electron may well be held like the one before it, but this method can't show by how much. It isn't known whether the defect can turn negative.", "Counting from the valence-band top, the study from r²SCAN's energies, in the same gap, has (+2/+1) at 0.19 eV; (+1/0) not settled.", "At a charge of +2, its 4 nearest Mg (at first 2.79 to 2.98 Å away) move about 0.1 Å outwards, and its 5 nearest Sr (at first 3.25 to 3.33 Å away) move about 0.05 Å outwards. At a charge of +1, with one unpaired electron and 40% of the atoms' spin on two Mg and three Sr, its 4 nearest Mg (at first 2.79 to 2.98 Å away) move about 0.1 Å outwards, and its 5 nearest Sr (at first 3.25 to 3.33 Å away) move by under 0.05 Å on average.", "That near the valence-band top, and at so high a charge, (+2/+1) may not lie in the gap at all, given the error of the correction for the cell's size.", "These further numbers aren't settled. By HSE06's own states, at +2, +1, 0 and −1, (+1/0) lies 0.04 eV inside the conduction band. The energy of so spread an electron depends on the cell. At its one k-point, the perfect crystal's lowest empty level lies 0.38 eV above the conduction-band bottom, and the electron gains up to 0.11 eV by exchange with itself.", "The remaining notes are on the crystal's structure and ground state.", "The crystal lies 12 meV per atom above another structure of this formula, one built by analogy with a form of BaMgSi, in space group P4/nmm.", "In r²SCAN, a gap as narrow as this crystal's is often half the real one, or less."]}, "run_times": {"this_property": ["Our DFT code, r²SCAN single point (12 atoms, 45 k-points): 5 s on 4 vCPUs (AMD EPYC).", "Our DFT code, HSE06 single point with band energies, 2 runs (12 atoms, 54 k-points, bands at 4 k-points): 80 to 91 s each on 16 vCPUs (Intel Xeon).", "Our DFT code, r²SCAN single point with band energies (12 atoms, 72 k-points, bands at 4 k-points): 7 s on 4 vCPUs (AMD EPYC).", "Our DFT code, r²SCAN DFPT permittivity and Born charges with their ground state (12 atoms, 45 k-points): 98 s on 16 vCPUs (Intel Xeon).", "Our DFT code, r²SCAN DFPT Γ-point phonons with their ground state (12 atoms, 45 k-points): 7.0 min on 16 vCPUs (Intel Xeon).", "pydefect, finite-size charge corrections, 18 runs: 2 to 3 s each on 4 vCPUs (AMD EPYC), summing to 43 s.", "Our DFT code, HSE06 single point of the perfect supercell for the step to the valence-band top (48 atoms, 1 k-point): 13 s on 16 vCPUs (Intel Xeon).", "Our DFT code, HSE06 single point with band edges for the step to the valence-band top (12 atoms, 72 k-points): 17 s on 16 vCPUs (Intel Xeon).", "Its runs, timed or not, include those on the perfect crystal, and the semilocal search for the defect's structures."]}}